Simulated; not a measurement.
{"formula": "C6H12N6O10Zn", "space_group": "P-1", "property": "lattice thermal conductivity", "of": {"temperature_K": 300}, "method": {"name": "the phonons' Boltzmann equation with three-phonon, four-phonon and isotope scattering, and wave-like tunnelling between branches, on forces from r²SCAN+rVV10", "program": "The DFT code, phono3py 4.13 and FourPhonon 1.3, with our own scripts for the force constants", "known_error": "In our tests near 300 K, some in PBEsol, crystals that were too anharmonic for this method or had imaginary modes came out at 0.3 to 4 times the measured value."}, "notes": ["An element's sites are numbered in the order in which the structure lists them.", "Wavevectors q are in the reciprocal axes of the conventional cell.", "The remaining notes are on the crystal's structure and ground state.", "The gap in r²SCAN+rVV10 is typically 20 to 30% too narrow, by our tests."], "caution": "Some of these results are doubtful; see the notes after them.", "values": {"conductivity_W_per_m_K": null}, "structure": {"cell": {"a": 6.146, "b": 7.479, "c": 7.887, "alpha": 103.77, "beta": 101.89, "gamma": 109.22}, "sites": [["Zn", "1a", 0, 0, 0], ["C", "2i", 0.3542, 0.1209, 0.3652], ["C", "2i", 0.395, 0.7661, 0.3058], ["C", "2i", 0.4908, 0.0924, 0.5153], ["O", "2i", 0.0479, 0.2301, 0.5764], ["O", "2i", 0.1608, 0.8769, 0.809], ["O", "2i", 0.2284, 0.5105, 0.8058], ["O", "2i", 0.2403, 0.5061, 0.5315], ["O", "2i", 0.2494, 0.2973, 0.0436], ["N", "2i", 0.1714, 0.4149, 0.6354], ["N", "2i", 0.2496, 0.9795, 0.2044], ["N", "2i", 0.2719, 0.8014, 0.1707], ["H", "2i", 0.0855, 0.8408, 0.6769], ["H", "2i", 0.1799, 0.7572, 0.8259], ["H", "2i", 0.2134, 0.3605, 0.9514], ["H", "2i", 0.3278, 0.2589, 0.3769], ["H", "2i", 0.3998, 0.6183, 0.2725], ["H", "2i", 0.4198, 0.3205, 0.0686]], "relaxed_in": "r²SCAN+rVV10", "starting_structure": "a measured one from the Crystallography Open Database"}, "ground_state": {"method": "r²SCAN+rVV10", "program": "dft", "energy_above_hull_meV_per_atom": 422, "magnetic_order": "none"}, "notes_on_the_results": {"notes": ["The conductivity isn't settled, since the calculation gives its phonons a mean width of 22.2% of their frequencies, counting none as over 100%, which is too wide for the method, whose limit is 8%. That width may be the method's error, since the crystal has stiff bonds, with phonons up to 3644 cm⁻¹, and where such bonds swing, as in a molecular ion, this method can overstate four-phonon scattering. Without four-phonon scattering, whose calculated rates are unsure once they are so high, the mean width would be 4.3%. The fitted force constants give no imaginary phonon.", "Much of the heat would pass by tunnelling between modes, which this method overestimates in a crystal of weakly bound layers, chains or molecules. The solution itself came to 1.58 W/(m K), as a mean over directions. That and the figures below may be far off, and count as no values. In our tests, crystals that were too anharmonic mostly came out at 0.4 to 0.9 times their measured conductivities, but CuI at 4 times. The force constants were fitted to the forces in 142 randomly displaced supercells, with Born charges found by perturbation theory with r²SCAN.", "By direction, the solution came to 1.28 W/(m K) along a, 1.79 along b and 1.64 along c, and its principal values are 0.92, 1.60 and 2.21. The lowest lies 32° from a. The lowest isn't settled, since much of it is tunnelling between modes, which this method overestimates across weakly bound layers or chains. The middle principal value, 1.60, may be too high, since 69% of it is tunnelling between modes, which this method overestimates across weakly bound chains or molecules.", "The heat capacity is 2.15 MJ/(m³ K). In displacements as large as classical thermal motion's, the cubic forces are 13% of the harmonic ones. The strongest bonds set that figure, which says little of a loosely held atom. Over all the modes, most of which carry little heat, the phonons' widths are on average 22.2% of their frequencies, and would be 4.3% without four-phonon scattering. Four-phonon collisions make 44% of the scattering of those that carry the heat.", "Half of the heat is carried by phonons below 45 cm⁻¹, and nine tenths below 186, in a spectrum that reaches 3644 and whose widest gap runs from 1662 to 3170. Half is carried by free paths of over 6.1 nm, in modes that hold 0.62% of the heat capacity. Half is carried by phonons that are faster than 2.5 km/s, and half by those that live longer than 2.1 ps. These medians follow whichever modes still carry the heat, so more scattering can raise them.", "By frequency, in steps of 25 cm⁻¹ from zero, the shares of the heat are 12, 42, 24, 6, 2, 2, 1, 1, 3 and 5%, with 1% above 250. By branch, counted from the lowest at each wavevector, the first 6 carry 24, 30, 23, 3, 2 and 1%, and the other 99 together 16%.", "These are the 8 modes with the largest shares of the heat on this mesh of 125 wavevectors, each with its number of equivalent wavevectors, its frequency, speed and lifetime, and their joint share: branch 3 at q = (1/5, 0, 0), ×2, 57 cm⁻¹, 5.0 km/s, 2.4 ps, 5.3%; branch 2 at q = (1/5, 0, −1/5), ×2, 31 cm⁻¹, 3.4 km/s, 5.1 ps, 5.0%; branch 3 at q = (0, 1/5, 0), ×2, 45 cm⁻¹, 4.4 km/s, 2.9 ps, 4.2%; branch 2 at q = (0, 1/5, 0), ×2, 27 cm⁻¹, 2.7 km/s, 6.8 ps, 3.8%; branch 2 at q = (0, 0, 1/5), ×2, 31 cm⁻¹, 3.4 km/s, 4.2 ps, 3.5%; branch 2 at q = (1/5, 0, 0), ×2, 36 cm⁻¹, 2.6 km/s, 5.6 ps, 3.2%; branch 3 at q = (1/5, 0, −1/5), ×2, 41 cm⁻¹, 3.0 km/s, 3.8 ps, 3.0%; branch 1 at q = (1/5, −1/5, 0), ×2, 25 cm⁻¹, 2.1 km/s, 7.1 ps, 2.8%. The modes nearest Γ also stand for the longer waves that the mesh misses, so their shares, and those of the lowest frequencies, depend on the mesh. The four-phonon rates are sampled at random, so the lifetime and share of a mode that is scattered mostly that way can be far off.", "It would be 36% higher without four-phonon scattering, the same with one isotope of each element, and the same by relaxation times, which treat every collision as resisting the flow. Tunnelling between modes gives 70% of it, or 1.1 W/(m K), which is left out of the shares of the heat above. Our own correction for the longest sound waves, which phono3py's mesh samples poorly, gives 7% of the conductivity. In grains of 100 nm, whose walls scatter every phonon, it is 1.54 W/(m K), or 97% as much. That includes 1.1 W/(m K) of tunnelling, which was calculated again with the walls' scattering added to the modes' widths. Of the heat in those grains, tunnelling aside, half is carried below 48 cm⁻¹ and nine tenths below 201, and the lowest three branches carry 76%. Tunnelling isn't calculated again for the mean values without four-phonon scattering and with one isotope of each element, but is held at 1.1 W/(m K).", "By the fitted force constants, the lowest optical mode at Γ is 75 cm⁻¹, with 42% of its kinetic energy on O (29% on O4), 34% on Zn and 12% on C; and the lowest mode of the waves that double the cell, at q = (0, 0, 1/2), is 42 cm⁻¹, with 43% of its kinetic energy on O (15% on O5 and 12% on O2), 37% on Zn and 15% on N. A mode can be low because its atoms are heavy, so these shares needn't show which atom is held most loosely.", "At 300 K its phonons are strongly damped. Heat then also shifts their frequencies, which is left out, and can change the value by a third or more. The widths and the four-phonon share may be too high, and the conductivity too low, since the crystal has stiff bonds, with phonons up to 3644 cm⁻¹, and where such bonds swing, as in a molecular ion, this method can overstate four-phonon scattering. Hydrogen's zero-point motion is large, and its effect on the force constants is left out. In our test, r²SCAN gave LiH 1.5 times its measured conductivity, and NaH 3 times a pressed pellet's.", "A separate calculation of its harmonic spectrum, by frozen waves, found no imaginary mode at its own wavevectors.", "The remaining notes are on the crystal's structure and ground state.", "Its volume ends 6% smaller than in the measured structure from which it began. The calculation leaves out thermal and zero-point expansion."]}, "run_times": {"this_property": ["Drawing of randomly displaced supercells: 9 s on 4 vCPUs (AMD EPYC).", "r²SCAN+rVV10 single point, 146 runs: from 6 s (105 atoms, 4 k-points) to 23 s (175 atoms, 2×2×2 k-mesh) on 16 vCPUs, summing to 26 min.", "r²SCAN DFPT permittivity and Born charges with their ground state (35 atoms, 60 k-points, further k-points of its own for the field's response): 28 s on 16 vCPUs (AMD EPYC).", "phono3py and FourPhonon, phonon Boltzmann transport with three-phonon scattering and randomly sampled four-phonon processes, after a fit of force constants to given forces (35 atoms, 125 three-phonon q-points): 36 min on 32 vCPUs (Intel Xeon).", "Together these used 26 vCPU-hours."]}}